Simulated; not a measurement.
{"formula": "Li2YUF8", "space_group": "I-4", "property": "Bader charges", "method": {"name": "r²SCAN+U (U = 1 eV on uranium), with Bader's analysis of the density", "program": "our DFT code", "known_error": "In our tests on over 100 crystals, our DFT code's and VASP's mean charges of an element differed by 0.01 e in the median, and by about 0.3 e at most, in perchlorates, where our DFT code's match a calculation with all the electrons."}, "notes": ["A Bader charge is not an oxidation state: in a salt it's usually smaller, and in an alloy it also counts how the atoms share the space.", "Our own script averages the atoms' charges, and gives any maximum of the density on a bond between two like atoms of a non-metal or metalloid to those atoms.", "The values leave out spin–orbit coupling.", "The remaining notes are on the crystal's structure and ground state.", "The ground state's moments on uranium are the spins alone, without the orbital moments that spin–orbit coupling brings. The real moments on uranium, and their order, may be quite different, or they may vanish.", "In our tests on UO₂, CeO₂ and CeF₃, the gap in r²SCAN+U was about 1 to 3 eV too narrow (against the measured gaps in Chen and Kaltsoyannis, J. Phys. Chem. C 126, 11426, 2022; Lukens et al., Chemical Science, 2023; and Itoh et al., Journal of Luminescence, 2009).", "With spin–orbit coupling a gap in r²SCAN+U is usually too narrow, so it needn't be nearer the real one than the gap without.", "r²SCAN+U can choose the wrong magnetic order, or give one to a crystal that really has none."], "caution": "The crystal's structure or ground state is in some doubt; see the notes after the results.", "structure": {"cell": {"a": 5.241, "c": 11.182}, "sites": [["Li", "2a", 0, 0, 0], ["Li", "2c", 0, 0.5, 0.25], ["Y", "2b", 0, 0, 0.5], ["U", "2d", 0, 0.5, 0.75], ["F", "8g", 0.146, 0.2237, 0.336], ["F", "8g", 0.1697, 0.7238, 0.9248]], "relaxed_in": "r²SCAN+U (U = 1 eV on uranium)", "starting_structure": "a calculated one from the Alexandria database"}, "values": {"mean_charges_e": {"Li": 0.92, "Y": 2.41, "U": 2.4, "F": -0.83}, "mean_basin_volumes_Å3": {"Li": 3.1, "Y": 11.7, "U": 18.4, "F": 14.7}}, "ground_state": {"method": "r²SCAN+U", "program": "our DFT code", "energy_above_hull_meV_per_atom": 35, "magnetic_order": "ferromagnetic", "kind_of_order_is_decided_in_this_method": false}, "notes_on_the_results": {"notes": ["The remaining notes are on the crystal's structure and ground state.", "The magnetic order is undecided, since the lowest states are too close to rank with confidence.", "The gap depends on the order: in r²SCAN+U and on the same k-points, another state, with opposed spins and no net moment, has a gap that is 0.08 eV wider."]}, "run_times": {"this_property": ["Our DFT code, r²SCAN+U single point with Bader charges (12 atoms, 256 k-points, spin-polarised): 75 s on 4 vCPUs (Intel Xeon)."]}}